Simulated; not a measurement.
{"formula": "ZrSnBr6", "space_group": "C2/m", "property": "refractive index and optical absorption", "method": {"name": "r²SCAN+rVV10 by independent particles, moved to HSE06's gap, without excitons, local fields, phonons or spin–orbit coupling", "program": "dft", "known_error": "In our tests on 54 crystals with direct gaps over 1.2 eV, it missed the refractive index measured below the gap by 3% on average, while Abbe numbers were about a quarter too high, and absorption near the edge was often only half the measured."}, "notes": ["Local fields would lower the index and the absorption most for light polarised perpendicular to its layers. In our tests on four layered semiconductors, that index less the one within the layers was 0.2 to 0.6 too high, so a large birefringence may be half the real one, and a small one many times too small or of the wrong sign.", "The onsets share the error of HSE06's gap. In our tests on 31 oxides and halides of Zn, Cd, Ga, In, Ge, Sn or Sb, HSE06's gap was nearly always narrower than the measured one, by 0.55 eV on average.", "Coordinates of k are in the reciprocal axes of the conventional cell.", "The remaining notes are on the crystal's structure and ground state.", "The gap of a halide in r²SCAN+rVV10 is typically 25 to 35% too narrow, by our tests."], "caution": "Some of these results are doubtful; see the notes after them.", "structure": {"cell": {"a": 6.963, "b": 11.431, "c": 6.874, "beta": 107.03}, "sites": [["Zr", "2a", 0, 0, 0], ["Sn", "2d", 0, 0.5, 0.5], ["Br", "4i", 0.2482, 0, 0.7781], ["Br", "8j", 0.2173, 0.1637, 0.2353]], "relaxed_in": "r²SCAN+rVV10", "starting_structure": "a calculated one from the Alexandria database"}, "values": {"refractive_index_at_long_wavelengths": 2.27, "electronic_permittivity": 5.15, "refractive_index_at_589_nm": 2.51, "refractive_index_at_589_nm_by_polarisation": {"along b": 2.2, "at 33° from c": 2.5, "at 50° from a": 2.79}, "birefringence_at_long_wavelengths": 0.302, "birefringence_at_589_nm": 0.589, "abbe_number": null, "onset_of_direct_absorption_at_1_per_μm_eV": 2.58, "onset_above_band_gap_eV": 0.03, "onset_of_direct_absorption_at_10_per_μm_eV": 2.66, "direct_absorption_at_589_nm_per_μm": 0, "efficiency_of_an_ideal_solar_cell_0.5_μm_thick_by_direct_absorption_percent": 10.9}, "ground_state": {"method": "r²SCAN+rVV10", "program": "dft", "energy_above_hull_meV_per_atom": 30, "magnetic_order": "none"}, "notes_on_the_results": {"notes": ["Every transition is moved up by 0.55 eV, which makes the least direct gap 2.58 eV, as in HSE06. The band gap in HSE06 is 2.55 eV, and without phonons nothing is absorbed between the two.", "The transition across r²SCAN+rVV10's least direct gap, at the zone-boundary point k = (0.5, 0.5, 0), is allowed: its Kane energy 2|p|²/m is 1.68 eV, as a mean over polarisations.", "Some polarisation reaches 1 per μm at 2.58 eV, and at 3.44 eV all of them do, a spread of 0.86 eV. The first polarisation lies at 37° from a and the last along b, 90° apart.", "Up to 10 eV, the mean ε₂, smoothed by 0.1 eV, has peaks of 4.1 at 2.9 eV, 6.3 at 4.6 eV and 5.1 at 6.0 eV.", "The mean index rises by 0.4719 from 656 to 486 nm, for an Abbe number of 3.2, which doesn't count, since the crystal absorbs at or near those wavelengths.", "Sunlight (AM1.5G) offers 5.6 mA/cm² above the band gap of 2.55 eV, of which a film 500 nm thick on a mirror, with no reflection at its front, absorbs 5.3. With only the radiative loss of a perfect absorber with that gap, a film's efficiency would be 10.9%.", "Spin–orbit coupling, which is left out, narrows the least direct gap by 0.05 eV, and may move the onsets by as much."]}, "run_times": {"this_property": ["HSE06 single point with band energies (8 atoms, 36 k-points, bands at 8 k-points): 11 s on 16 vCPUs (AMD EPYC).", "r²SCAN+rVV10 single point with independent-particle optics (8 atoms, 64 k-points, 85 bands, k·p interpolation between the k-points): 36 s on 4 vCPUs (AMD EPYC).", "r²SCAN+rVV10 single point with independent-particle optics (8 atoms, 64 k-points, 1 k-point for the optics, 22 empty bands): 19 s on 4 vCPUs (AMD EPYC).", "Together these used 6.6 vCPU-minutes."]}}